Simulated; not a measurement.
{"defect": "a vacancy of In", "place": "4.9 Å into the In₀.₅Ga₀.₅P from interface 1, the (001) interface of GaAs under In₀.₅Ga₀.₅P", "stack": "In₀.₅Ga₀.₅P on GaAs(001)", "series": ["the In vacancy in a stack of In₀.₅Ga₀.₅P on GaAs(001), by its depth at interface 1, the (001) interface of GaAs under In₀.₅Ga₀.₅P"], "model": "The clean cell has 192 atoms and is 11.3 × 11.3 Å in the plane. It repeats 18 Å of GaAs and 16 Å of In₀.₅Ga₀.₅P, with no vacuum. The cell is a coherent (001) superlattice of 18 Å of GaAs and 16 Å of In₀.₅Ga₀.₅P, with GaAs's r²SCAN lattice constant in the plane (a = 5.668 Å). The In₀.₅Ga₀.₅P is compressed by 0.2%. An alloy is ordered, so that each site's four neighbours have their sublattice's mean composition, and its band edges differ somewhat from a random one's. Both interfaces have Ga–P bonds. It was built from the ideal lattices, and r²SCAN relaxed its atoms and its period.", "method": "Plane-wave PAW DFT in our DFT code, with waves that fade out about a cutoff of 510 eV and end at 561, the one k-point (¼, ¼, ¼) and 0.01 eV of Gaussian smearing. The meta-GGA r²SCAN and the screened hybrid HSE06 each relaxed all the atoms, at a fixed lattice. The learned potential PET-MAD, which knows no charge, relaxed 72 starts near this site and proposed 32 forms. Rough neutral single points, and then the relaxed states' orbitals, suggested which charges could be stable with the Fermi level between about -0.4 and 1.5 eV on HSE06's scale below. No charge past ±4 was tried, nor past ±2 in a cell that differs from the clean one only by an O atom or an added H. r²SCAN relaxed the likeliest forms, and some that were built by rule, with the charge +3, +2, +1, 0, −1, −2 or −3. In each charge that it held, it also relaxed any new form among the lowest two that another learned potential found from those forms and 32 or more distortions. That search had two rounds, whose starts and forms are counted together, repeats included. The second had more and other distortions, and handed up to twice as many forms to r²SCAN. In the end each charge's Gaussian was moved across the layers from the defect's centre, by its fitted dipole over that charge and by 4 Å at most. The dipole was fitted again there, and that correction is the one used unless it gave a lower energy. The forms were then ranked again. HSE06 relaxed the lowest of them and further starts, with the charge +3, +2, +1, 0, −1, −2 or −3. Each charge's lowest state was then solved again, in every functional, with a free spin and a search for lower electronic states. A charge counts only if it stays at the defect. Its periodic images are removed by this study's own solution of Komsa and Pasquarello's model, with a Gaussian charge and a fitted dipole between layers of calculated permittivity, lined up at the far atoms. As a check, HSE06 relaxed each state again in a cell of twice the area, without that search. A layer's band edges are calculated apart, in the same functional on a k-mesh, and lined up by the potential at its inner atoms. They are the bulk material's, and lack a thin layer's confinement, though a monolayer's are those of the lone sheet. A crystal's have r²SCAN's shift from spin–orbit coupling, which nothing else has, and a glass's lie in the tails of its bands. No energy has vibrations or temperature.", "known_errors": "Against 10 measured levels of dangling bonds at Si and SiC under SiO₂, HSE06 was 0.58 eV off on average (28% of the gap). That failed our check, as it did no better between like cases than predicting no change. On Si its +1/0 levels were on average 0.31 eV too low (28%), and its 0/−1 levels 0.13 eV too high (12%). On SiC those of a C adatom over a second-layer C, which may not be the measured centre, were 2.01 eV too high (62%). Against 46 measured levels of main-group defects in bulk crystals, placed in the middle of such stacks' channels, HSE06 gave a value for 43, and was 0.13 eV off on average (7% of the gap). That missed our marks, but beat predicting no change between like cases. Against 24 measured levels of transition metals placed likewise, HSE06 was 0.18 eV off on average (13% of the gap). That passed our check. Against 7 measured valence offsets of heterojunctions, HSE06 was 0.12 eV off on average (23% of their size). That missed our marks, but beat predicting no change between like cases. HSE06's isotropic hyperfine couplings were a median of 22% from 9 measured ones. That missed our marks, but beat predicting no change between like cases. A 4×4 k-mesh moved r²SCAN's formation energies of seven defects by up to 0.03 eV (about 1%) in a stack on Si that is 12 Å wide, and a Si vacancy's by 0.18 eV (about 5%) in one of 11 Å. The search for forms had one round unless the method says two, and it can miss a lower one, above all in a glass. After one round, a harder search put some charge over 0.1 eV lower in r²SCAN in 18 of 70 random defects, by 0.55 eV on average (19% of those formation energies) and up to 1.3. After two, a third round did so in 8 of 50 others, by 0.47 eV on average (23% of those formation energies) and up to 1.0. A state with fewer than two unpaired electrons had our DFT code's light search for lower electronic states, and its standard one lowered none of 180 such states. In 139 defects, VASP's r²SCAN levels on the same structures differed by 0.02 eV on average (0.8% of the first layer's HSE06 gap).", "notes": ["In HSE06's charge +3, +2, +1, 0 and −1 a neighbouring P has moved into the vacant site and left its own, which makes another defect. So a level between such a charge and another joins two different defects.", "In charge −1 the atoms ended in different forms in HSE06 and r²SCAN, so part of their difference is one of structure.", "At a level outside the gap of GaAs, one of the two charges would in time give its carrier to those bands. It stays at the defect here, since this thin cell's gap is wider or its own atoms hold it.", "In r²SCAN charge −1 has another spin than in HSE06."], "conventions": "Edges, levels and orbitals count from each functional's own valence edge of GaAs, where that layer comes nearest to the defect. A formation energy has the Fermi level there, and exchanges atoms with tetragonal In. A solid element has its r²SCAN structure, a dense k-mesh, and no spin unless it's Cr, Mn, Fe, Co or Ni. A hybrid's energy for a metal is a doubtful zero, as the program often warned there of an unstable state, and its search lowered Co and Ni by 0.1 to 0.3 eV an atom. Atoms keep their numbers in the clean stack. The near atoms' places count from the defect's centre, with z across the layers. Each is at its periodic image nearest that, so a bond may cross the cell's edge. An IAO charge is an atom's charge in our DFT code's intrinsic atomic orbitals. A distortion includes any shift of whole layers against each other, which so small a cell can exaggerate.", "the_site_in_the_clean_stack_in_HSE06": {"atoms": [{"atom": "In131", "bonds_angstrom": ["P 2.527", "P 2.527", "P 2.530", "P 2.530"], "bond_angles_degrees": [105.2, 105.2, 111.2, 111.5, 111.5, 112.5], "iao_charge": 0.3}], "distances_between_its_neighbours_angstrom": [4.02, 4.02, 4.17, 4.18, 4.18, 4.21]}, "band_edges_eV": {"HSE06": {"GaAs": {"valence": 0.0, "conduction": 1.25}, "In₀.₅Ga₀.₅P": {"valence": -0.36, "conduction": 1.4}}, "HISS": {"GaAs": {"valence": 0.0, "conduction": 1.62}, "In₀.₅Ga₀.₅P": {"valence": -0.39, "conduction": 1.76}}, "TASK": {"GaAs": {"valence": 0.0, "conduction": 1.56}, "In₀.₅Ga₀.₅P": {"valence": -0.33, "conduction": 1.79}}, "r²SCAN": {"GaAs": {"valence": 0.0, "conduction": 0.85}, "In₀.₅Ga₀.₅P": {"valence": -0.31, "conduction": 1.05}}, "G₀W₀ from HSE06, in the bulk crystal, on HSE06's scale, with no like correction to the defect's levels": {"known_error": "G₀W₀'s edges aren't shown to be better than the hybrids'. It has no vertex terms or vibrations, its gap of Si is 1.41 eV, or 26% over the 1.12 measured at room temperature, and a start from r²SCAN made seven crystals' gaps 6 to 15% narrower.", "GaAs": {"valence": -0.58, "conduction": 0.91}, "In₀.₅Ga₀.₅P": {"valence": -0.95, "conduction": 1.04}}}, "lowest held charges as the Fermi level rises through the gap of GaAs": {"HSE06": ["+1", "−3"], "HISS": ["+3", "+1", "−2", "−3"], "TASK": ["+1", "−2", "−3"], "r²SCAN": ["+1", "−2", "−3"]}, "charge_transition_levels": [{"charges": "+3/+2", "eV": {"HSE06": 0.07, "HISS": 0.25, "TASK": -0.11, "r²SCAN": -0.18}, "against GaAs": {"in the gap": ["HSE06", "HISS"], "under the valence edge": ["TASK", "r²SCAN"]}, "in_HSE06": {"both_charges_can_be_the_lowest": false, "mass_weighted_distortion_angstrom_root_u": 7.8, "from the edges of GaAs, eV": {"over_valence": 0.07, "under_conduction": 1.18}, "from the edges of In₀.₅Ga₀.₅P, eV": {"over_valence": 0.42, "under_conduction": 1.33}, "at the fixed atoms of charge +3": {"vertical_level_eV": 0.5, "relaxation_energy_eV": 0.43}, "eV in a cell of twice the area": 0.13}}, {"charges": "+3/+1", "eV": {"HSE06": -0.15, "HISS": 0.06, "TASK": -0.31, "r²SCAN": -0.36}, "against GaAs": {"under the valence edge": ["HSE06", "TASK", "r²SCAN"], "in the gap": ["HISS"]}, "in_HSE06": {"both_charges_can_be_the_lowest": true, "mass_weighted_distortion_angstrom_root_u": 24.3, "note": "The two charges differ in their bonds, so the distortion and any relaxation energy include that rebonding, which may have a barrier.", "from the edges of GaAs, eV": {"over_valence": -0.15, "under_conduction": 1.4}, "from the edges of In₀.₅Ga₀.₅P, eV": {"over_valence": 0.2, "under_conduction": 1.55}, "eV in a cell of twice the area": -0.08}}, {"charges": "+2/+1", "eV": {"HSE06": -0.37, "HISS": -0.14, "TASK": -0.5, "r²SCAN": -0.54}, "against GaAs": {"under the valence edge": ["HSE06", "HISS", "TASK", "r²SCAN"]}, "in_HSE06": {"both_charges_can_be_the_lowest": false, "mass_weighted_distortion_angstrom_root_u": 23.7, "note": "The two charges differ in their bonds, so the distortion and any relaxation energy include that rebonding, which may have a barrier.", "from the edges of GaAs, eV": {"over_valence": -0.37, "under_conduction": 1.62}, "from the edges of In₀.₅Ga₀.₅P, eV": {"over_valence": -0.01, "under_conduction": 1.77}, "at the fixed atoms of charge +2": {"vertical_level_eV": 0.35, "relaxation_energy_eV": 0.72}, "eV in a cell of twice the area": -0.29}}, {"charges": "+1/0", "eV": {"HSE06": 0.81, "HISS": 1.05, "TASK": 0.69, "r²SCAN": 0.52}, "against GaAs": {"in the gap": ["HSE06", "HISS", "TASK", "r²SCAN"]}, "in_HSE06": {"both_charges_can_be_the_lowest": false, "mass_weighted_distortion_angstrom_root_u": 6.5, "from the edges of GaAs, eV": {"over_valence": 0.81, "under_conduction": 0.44}, "from the edges of In₀.₅Ga₀.₅P, eV": {"over_valence": 1.16, "under_conduction": 0.6}, "at the fixed atoms of charge +1": {"vertical_level_eV": 1.23, "relaxation_energy_eV": 0.42}, "at the fixed atoms of charge 0": {"vertical_level_eV": 0.34, "relaxation_energy_eV": 0.46}, "eV in a cell of twice the area": 0.78}}, {"charges": "+1/−2", "eV": {"HSE06": 0.67, "HISS": 0.79, "TASK": 0.47, "r²SCAN": 0.39}, "against GaAs": {"in the gap": ["HSE06", "HISS", "TASK", "r²SCAN"]}}, {"charges": "+1/−3", "eV": {"HSE06": 0.67, "HISS": 0.82, "TASK": 0.51, "r²SCAN": 0.41}, "against GaAs": {"in the gap": ["HSE06", "HISS", "TASK", "r²SCAN"]}, "in_HSE06": {"both_charges_can_be_the_lowest": true, "mass_weighted_distortion_angstrom_root_u": 17.2, "note": "The two charges differ in their bonds, so the distortion and any relaxation energy include that rebonding, which may have a barrier.", "from the edges of GaAs, eV": {"over_valence": 0.67, "under_conduction": 0.58}, "from the edges of In₀.₅Ga₀.₅P, eV": {"over_valence": 1.02, "under_conduction": 0.74}, "eV in a cell of twice the area": 0.63}}, {"charges": "0/−1", "eV": {"HSE06": 0.8, "HISS": 1.01, "TASK": 0.75, "r²SCAN": 0.41}, "against GaAs": {"in the gap": ["HSE06", "HISS", "TASK", "r²SCAN"]}, "in_HSE06": {"both_charges_can_be_the_lowest": false, "mass_weighted_distortion_angstrom_root_u": 27.6, "note": "The two charges differ in their bonds, so the distortion and any relaxation energy include that rebonding, which may have a barrier.", "from the edges of GaAs, eV": {"over_valence": 0.8, "under_conduction": 0.45}, "from the edges of In₀.₅Ga₀.₅P, eV": {"over_valence": 1.16, "under_conduction": 0.6}, "at the fixed atoms of charge 0": {"vertical_level_eV": 1.07, "relaxation_energy_eV": 0.27}, "at the fixed atoms of charge −1": {"vertical_level_eV": 0.5, "relaxation_energy_eV": 0.3}, "eV in a cell of twice the area": 0.77}}, {"charges": "−1/−2", "eV": {"HSE06": 0.4, "HISS": 0.32, "TASK": -0.03, "r²SCAN": 0.23}, "against GaAs": {"in the gap": ["HSE06", "HISS", "r²SCAN"], "under the valence edge": ["TASK"]}, "in_HSE06": {"both_charges_can_be_the_lowest": false, "mass_weighted_distortion_angstrom_root_u": 18.4, "note": "The two charges differ in their bonds, so the distortion and any relaxation energy include that rebonding, which may have a barrier.", "from the edges of GaAs, eV": {"over_valence": 0.4, "under_conduction": 0.85}, "from the edges of In₀.₅Ga₀.₅P, eV": {"over_valence": 0.76, "under_conduction": 1.0}, "at the fixed atoms of charge −1": {"vertical_level_eV": 1.7, "relaxation_energy_eV": 1.3}, "at the fixed atoms of charge −2": {"vertical_level_eV": 0.19, "relaxation_energy_eV": 0.21}, "eV in a cell of twice the area": 0.35}}, {"charges": "−2/−3", "eV": {"HSE06": 0.66, "HISS": 0.92, "TASK": 0.64, "r²SCAN": 0.49}, "against GaAs": {"in the gap": ["HSE06", "HISS", "TASK", "r²SCAN"]}, "in_HSE06": {"both_charges_can_be_the_lowest": false, "mass_weighted_distortion_angstrom_root_u": 3.5, "from the edges of GaAs, eV": {"over_valence": 0.66, "under_conduction": 0.59}, "from the edges of In₀.₅Ga₀.₅P, eV": {"over_valence": 1.02, "under_conduction": 0.74}, "at the fixed atoms of charge −2": {"vertical_level_eV": 0.97, "relaxation_energy_eV": 0.31}, "at the fixed atoms of charge −3": {"vertical_level_eV": 0.47, "relaxation_energy_eV": 0.2}, "eV in a cell of twice the area": 0.62}}], "U = E(q+1) + E(q−1) − 2E(q), in eV, by q": {"+2": {"HSE06": -0.44, "HISS": -0.38, "TASK": -0.4, "r²SCAN": -0.36}, "+1": {"HSE06": 1.18, "HISS": 1.18, "TASK": 1.2, "r²SCAN": 1.05}, "0": {"HSE06": -0.01, "HISS": -0.03, "TASK": 0.06, "r²SCAN": -0.1}, "−1": {"HSE06": -0.4, "HISS": -0.7, "TASK": -0.79, "r²SCAN": -0.18}, "−2": {"HSE06": 0.26, "HISS": 0.6, "TASK": 0.68, "r²SCAN": 0.26}}, "charge_states": [{"charge": "+3", "formation_energy_eV": {"HSE06": 3.3, "HISS": 3.38, "r²SCAN": 4.01}, "in_HSE06": {"net_spin_moment_mu_B": 0, "atoms": [{"atom": "P139", "bonds_angstrom": {"P142": 2.246, "P125": 2.259, "P124": 2.29}, "bond_angles_degrees": [104.9, 106.7, 108.0], "iao_charge": 0.08, "iao_charge_in_the_clean_stack": -0.23}, {"atom": "P142", "bonds_angstrom": {"P139": 2.246, "Ga134": 2.427, "Ga149": 2.458, "In148": 2.581}, "bond_angles_degrees": [102.8, 106.8, 109.4, 109.7, 110.0, 117.1], "iao_charge": -0.09, "iao_charge_in_the_clean_stack": -0.23}, {"atom": "P124", "bonds_angstrom": {"P139": 2.29, "Ga136": 2.463, "Ga119": 2.478, "In116": 2.579}, "bond_angles_degrees": [103.7, 106.1, 107.8, 112.1, 113.0, 113.4], "iao_charge": -0.09, "iao_charge_in_the_clean_stack": -0.23}, {"atom": "P125", "bonds_angstrom": {"P139": 2.259, "Ga117": 2.44, "Ga133": 2.448, "In115": 2.589}, "bond_angles_degrees": [104.3, 105.3, 109.0, 109.9, 110.4, 117.1], "iao_charge": -0.08, "iao_charge_in_the_clean_stack": -0.23}, {"atom": "Ga135", "bonds_angstrom": {"P123": 2.292, "P127": 2.3, "P143": 2.312}, "bond_angles_degrees": [115.3, 118.8, 122.1], "iao_charge": 0.29, "iao_charge_in_the_clean_stack": 0.15}, {"atom": "In147", "bonds_angstrom": {"P157": 2.459, "P155": 2.468, "P141": 2.47}, "bond_angles_degrees": [113.5, 118.6, 119.6], "iao_charge": 0.43, "iao_charge_in_the_clean_stack": 0.3}, {"atom": "Ga151", "bonds_angstrom": {"P156": 2.296, "P159": 2.304, "P144": 2.315}, "bond_angles_degrees": [116.8, 118.1, 121.2], "iao_charge": 0.29, "iao_charge_in_the_clean_stack": 0.16}], "distances_across_the_defect_angstrom": {"P139–P142": 2.25, "P139–P125": 2.26, "P139–P124": 2.29, "P142–P125": 3.57, "P142–P124": 3.64, "P124–P125": 3.68}, "new_bonds_angstrom": {"P124–P139": 2.29, "P125–P139": 2.26, "P139–P142": 2.25}, "broken_bonds_angstrom": {"Ga135–P139": 4.48, "P139–In147": 4.26, "P139–Ga151": 4.49}, "largest_move_of_a_host_atom_angstrom": {"within 5 Å": 2.5, "beyond": 0.11}, "localised_orbitals": [{"eV": 0.46, "spin": "both", "filling": 0.0, "share_on_the_near_atoms": 0.57, "largest_shares": {"In147": 0.16, "Ga151": 0.1, "Ga135": 0.1, "P139": 0.05}}, {"eV": 1.0, "spin": "both", "filling": 0.0, "share_on_the_near_atoms": 0.55, "largest_shares": {"P139": 0.1, "Ga135": 0.1, "P124": 0.06, "In130": 0.06}}], "included_correction_for_periodic_images_eV": 0.35, "near_atoms_angstrom": {"P139": [-0.06, 0.05, 0.06], "P124": [1.26, -1.28, -1.25], "P125": [-1.44, 1.21, -1.3], "P142": [-1.42, -1.32, 1.22], "Ga119": [2.69, 0.03, -2.78], "Ga136": [2.72, -2.77, 0.06], "Ga133": [-2.8, 2.76, 0.03], "Ga149": [-2.79, 0.0, 2.78], "In115": [-0.02, 2.76, -2.82], "In148": [0.0, -2.79, 2.8], "In116": [-0.08, -2.81, -2.83], "Ga134": [-2.83, -2.82, -0.06], "Ga117": [-2.85, -0.07, -2.82], "In147": [-0.23, 3.04, 3.09], "Ga135": [3.11, 3.19, -0.29], "Ga151": [3.12, -0.31, 3.21], "P127": [4.08, 1.41, -1.38], "P144": [4.12, -1.4, 1.43], "P122": [-4.18, -1.44, -1.41], "P141": [-1.54, 4.26, 1.38], "P157": [-1.52, 1.34, 4.29], "P123": [1.48, 4.29, -1.46], "P156": [1.49, -1.47, 4.35], "P159": [4.17, 1.43, 4.29], "P143": [4.17, 4.29, 1.45], "P155": [1.59, 4.23, 4.25]}}, "change of HSE06's formation energy in a cell of twice the area, eV": -0.01}, {"charge": "+2", "formation_energy_eV": {"HSE06": 3.37, "HISS": 3.63, "r²SCAN": 3.83}, "in_HSE06": {"net_spin_moment_mu_B": 1, "atoms": [{"atom": "P139", "bonds_angstrom": {"P142": 2.243, "P125": 2.261, "P124": 2.296}, "bond_angles_degrees": [105.0, 106.9, 108.5], "iao_charge": 0.11, "iao_charge_in_the_clean_stack": -0.23}, {"atom": "P142", "bonds_angstrom": {"P139": 2.243, "Ga134": 2.421, "Ga149": 2.466, "In148": 2.584}, "bond_angles_degrees": [102.7, 107.0, 108.8, 109.0, 111.2, 117.2], "iao_charge": -0.09, "iao_charge_in_the_clean_stack": -0.23}, {"atom": "P124", "bonds_angstrom": {"P139": 2.296, "Ga136": 2.467, "Ga119": 2.468, "In116": 2.57}, "bond_angles_degrees": [104.5, 106.3, 107.9, 111.7, 112.9, 113.0], "iao_charge": -0.1, "iao_charge_in_the_clean_stack": -0.23}, {"atom": "P125", "bonds_angstrom": {"P139": 2.261, "Ga117": 2.43, "Ga133": 2.46, "In115": 2.583}, "bond_angles_degrees": [103.6, 106.0, 108.7, 109.6, 111.4, 116.7], "iao_charge": -0.09, "iao_charge_in_the_clean_stack": -0.23}, {"atom": "In147", "bonds_angstrom": {"P155": 2.545, "P157": 2.555, "P141": 2.555}, "bond_angles_degrees": [99.8, 107.0, 107.8], "iao_charge": 0.19, "iao_charge_in_the_clean_stack": 0.3}, {"atom": "Ga135", "bonds_angstrom": {"P123": 2.308, "P143": 2.317, "P127": 2.328}, "bond_angles_degrees": [112.2, 117.7, 119.6], "iao_charge": 0.23, "iao_charge_in_the_clean_stack": 0.15}, {"atom": "Ga151", "bonds_angstrom": {"P156": 2.304, "P159": 2.31, "P144": 2.327}, "bond_angles_degrees": [114.6, 117.4, 120.3], "iao_charge": 0.24, "iao_charge_in_the_clean_stack": 0.16}], "distances_across_the_defect_angstrom": {"P139–P142": 2.24, "P139–P125": 2.26, "P139–P124": 2.3, "P142–P125": 3.57, "P142–P124": 3.65, "P124–P125": 3.7}, "new_bonds_angstrom": {"P124–P139": 2.3, "P125–P139": 2.26, "P139–P142": 2.24}, "broken_bonds_angstrom": {"Ga135–P139": 4.35, "P139–In147": 3.77, "P139–Ga151": 4.41}, "largest_move_of_a_host_atom_angstrom": {"within 5 Å": 2.52, "beyond": 0.12}, "hirshfeld_spins": {"In147": 0.33, "Ga135": 0.1, "P155": 0.08, "Ga151": 0.06}, "hyperfine_couplings_MHz": [{"atom": "In147", "isotope": "In-115", "isotropic": 1938.7, "principal_values": [1838.5, 1846.2, 2131.5]}, {"atom": "P139", "isotope": "P-31", "isotropic": 534.4, "principal_values": [527.8, 532.8, 542.6]}, {"atom": "P155", "isotope": "P-31", "isotropic": 71.4, "principal_values": [40.0, 42.3, 131.8]}, {"atom": "Ga135", "isotope": "Ga-69", "isotropic": 38.8, "principal_values": [21.5, 22.1, 72.8]}], "localised_orbitals": [{"eV": 0.34, "spin": "down", "filling": 0.0, "share_on_the_near_atoms": 0.56, "largest_shares": {"In147": 0.23, "Ga135": 0.11, "Ga151": 0.08, "P155": 0.06}}, {"eV": 1.05, "spin": "up", "filling": 0.0, "share_on_the_near_atoms": 0.56, "largest_shares": {"Ga135": 0.17, "P139": 0.08, "P124": 0.05, "In130": 0.05}}, {"eV": 1.15, "spin": "down", "filling": 0.0, "share_on_the_near_atoms": 0.55, "largest_shares": {"P139": 0.11, "P124": 0.08, "Ga135": 0.07, "Ga136": 0.07}}], "included_correction_for_periodic_images_eV": 0.16, "near_atoms_angstrom": {"P139": [-0.08, 0.04, 0.07], "P124": [1.25, -1.3, -1.24], "P125": [-1.46, 1.22, -1.29], "P142": [-1.43, -1.32, 1.23], "In147": [0.18, 2.72, 2.7], "Ga119": [2.69, 0.03, -2.74], "Ga136": [2.71, -2.78, 0.08], "In115": [-0.03, 2.76, -2.78], "Ga149": [-2.76, 0.03, 2.81], "Ga133": [-2.79, 2.79, 0.06], "In148": [0.01, -2.79, 2.8], "In116": [-0.09, -2.82, -2.82], "Ga117": [-2.87, -0.07, -2.8], "Ga134": [-2.85, -2.83, -0.04], "Ga135": [2.98, 3.11, -0.14], "Ga151": [3.05, -0.23, 3.16], "P127": [4.04, 1.42, -1.34], "P144": [4.1, -1.39, 1.44], "P157": [-1.43, 1.41, 4.19], "P122": [-4.2, -1.44, -1.4], "P141": [-1.48, 4.2, 1.45], "P123": [1.47, 4.28, -1.43], "P156": [1.5, -1.45, 4.34], "P159": [4.18, 1.44, 4.29], "P143": [4.17, 4.29, 1.47], "P155": [1.56, 4.22, 4.23]}}, "change of HSE06's formation energy in a cell of twice the area, eV": 0.05, "higher_forms_without_the_electronic_search": {"r²SCAN": [{"eV_higher": 0.1, "net_spin_moment_mu_B": 1, "new_bonds_angstrom": {"P124–P125": 2.26, "P124–P139": 2.3, "P124–P142": 2.26}, "broken_bonds_angstrom": {"In116–P124": 3.74, "Ga119–P124": 4.4, "P124–Ga136": 4.34}}]}}, {"charge": "+1", "formation_energy_eV": {"HSE06": 3.0, "HISS": 3.49, "r²SCAN": 3.29}, "in_HSE06": {"net_spin_moment_mu_B": 0, "atoms": [{"atom": "P139", "bonds_angstrom": {"P142": 2.231, "Ga135": 2.413, "Ga151": 2.462, "In147": 2.586}, "bond_angles_degrees": [103.1, 106.8, 108.0, 108.1, 112.6, 117.3], "iao_charge": -0.09, "iao_charge_in_the_clean_stack": -0.23}, {"atom": "P142", "bonds_angstrom": {"P139": 2.231, "P124": 2.26, "P125": 2.286}, "bond_angles_degrees": [105.7, 107.3, 109.1], "iao_charge": 0.11, "iao_charge_in_the_clean_stack": -0.23}, {"atom": "P124", "bonds_angstrom": {"P142": 2.26, "Ga119": 2.423, "Ga136": 2.471, "In116": 2.59}, "bond_angles_degrees": [102.4, 107.6, 108.7, 109.6, 111.5, 116.1], "iao_charge": -0.1, "iao_charge_in_the_clean_stack": -0.23}, {"atom": "P125", "bonds_angstrom": {"P142": 2.286, "Ga117": 2.468, "Ga133": 2.475, "In115": 2.563}, "bond_angles_degrees": [106.1, 106.7, 107.5, 110.8, 112.2, 113.1], "iao_charge": -0.1, "iao_charge_in_the_clean_stack": -0.23}, {"atom": "Ga134", "bonds_angstrom": {"P138": 2.401, "P126": 2.401, "P122": 2.474, "In148": 2.911}, "bond_angles_degrees": [97.9, 99.8, 102.5, 104.9, 107.0, 141.6], "iao_charge": 0.03, "iao_charge_in_the_clean_stack": 0.15}, {"atom": "In148", "bonds_angstrom": {"P158": 2.595, "P140": 2.604, "P156": 2.703, "Ga134": 2.911}, "bond_angles_degrees": [89.5, 95.5, 99.7, 103.1, 103.8, 156.9], "iao_charge": 0.18, "iao_charge_in_the_clean_stack": 0.3}, {"atom": "Ga149", "bonds_angstrom": {"P157": 2.305, "P154": 2.31, "P137": 2.317}, "bond_angles_degrees": [114.6, 117.7, 121.6], "iao_charge": 0.27, "iao_charge_in_the_clean_stack": 0.16}], "distances_across_the_defect_angstrom": {"P139–P142": 2.23, "P142–P124": 2.26, "P142–P125": 2.29, "P139–P124": 3.58, "P139–P125": 3.64, "P124–P125": 3.7}, "new_bonds_angstrom": {"P124–P142": 2.26, "P125–P142": 2.29, "Ga134–In148": 2.91, "P139–P142": 2.23}, "broken_bonds_angstrom": {"Ga134–P142": 3.93, "P142–In148": 3.61, "P142–Ga149": 4.48}, "largest_move_of_a_host_atom_angstrom": {"within 5 Å": 2.57, "beyond": 0.22}, "localised_orbitals": [{"eV": 1.2, "spin": "both", "filling": 0.0, "share_on_the_near_atoms": 0.52, "largest_shares": {"Ga149": 0.13, "P142": 0.07, "Ga134": 0.06, "In148": 0.06}}], "included_correction_for_periodic_images_eV": 0.05, "near_atoms_angstrom": {"P142": [0.11, -0.01, 0.05], "P125": [-1.24, 1.31, -1.24], "P124": [1.47, -1.21, -1.29], "P139": [1.45, 1.35, 1.21], "In148": [-0.49, -2.7, 2.37], "Ga117": [-2.69, -0.06, -2.68], "Ga134": [-2.55, -2.89, 0.31], "Ga151": [2.71, -0.07, 2.78], "Ga133": [-2.7, 2.8, 0.09], "In116": [0.02, -2.79, -2.74], "In147": [-0.02, 2.79, 2.77], "Ga136": [2.79, -2.8, 0.07], "In115": [0.11, 2.82, -2.82], "Ga119": [2.89, 0.06, -2.79], "Ga135": [2.88, 2.83, -0.04], "P122": [-3.91, -1.48, -1.2], "Ga149": [-3.11, 0.26, 3.16], "P156": [1.26, -1.49, 4.02], "P137": [-4.13, 1.42, 1.43], "P140": [1.44, -4.18, 1.44], "P126": [-1.49, -4.25, -1.36], "P157": [-1.52, 1.45, 4.32], "P138": [-4.14, -4.28, 1.45], "P158": [-1.56, -4.21, 4.19], "P154": [-4.2, -1.44, 4.28]}}, "change of HSE06's formation energy in a cell of twice the area, eV": 0.14, "higher_forms_without_the_electronic_search": {"r²SCAN": [{"eV_higher": 0.18, "net_spin_moment_mu_B": 0, "new_bonds_angstrom": {"P124–P142": 2.26, "P125–P142": 2.31, "P139–P142": 2.25, "In148–Ga149": 3.04}, "broken_bonds_angstrom": {"Ga134–P142": 4.4, "P142–In148": 3.58, "P142–Ga149": 4.0}}, {"eV_higher": 0.21, "net_spin_moment_mu_B": 0, "new_bonds_angstrom": {"In116–Ga136": 2.9, "P124–P125": 2.25, "P124–P139": 2.29, "P124–P142": 2.26}, "broken_bonds_angstrom": {"In116–P124": 3.63, "Ga119–P124": 4.47, "P124–Ga136": 3.94}}, {"eV_higher": 0.3, "net_spin_moment_mu_B": 0, "new_bonds_angstrom": {"In116–Ga119": 2.93, "P124–P125": 2.26, "P124–P139": 2.3, "P124–P142": 2.25}, "broken_bonds_angstrom": {"In116–P124": 3.62, "Ga119–P124": 3.97, "P124–Ga136": 4.43}}, {"eV_higher": 1.26, "net_spin_moment_mu_B": 0, "new_bonds_angstrom": {"P125–P142": 2.28, "P139–P142": 2.29}, "broken_bonds_angstrom": {"Ga134–P142": 4.23, "P142–In148": 3.9}}]}}, {"charge": "0", "formation_energy_eV": {"HSE06": 3.81, "HISS": 4.54, "r²SCAN": 3.8}, "in_HSE06": {"net_spin_moment_mu_B": 1, "atoms": [{"atom": "P139", "bonds_angstrom": {"P142": 2.236, "Ga135": 2.414, "Ga151": 2.472, "In147": 2.599}, "bond_angles_degrees": [102.7, 107.2, 108.0, 108.7, 111.9, 117.4], "iao_charge": -0.1, "iao_charge_in_the_clean_stack": -0.23}, {"atom": "P142", "bonds_angstrom": {"P139": 2.236, "P124": 2.258, "P125": 2.286}, "bond_angles_degrees": [105.9, 107.0, 109.5], "iao_charge": 0.12, "iao_charge_in_the_clean_stack": -0.23}, {"atom": "P124", "bonds_angstrom": {"P142": 2.258, "Ga119": 2.412, "Ga136": 2.478, "In116": 2.586}, "bond_angles_degrees": [102.6, 108.0, 108.2, 108.5, 112.4, 116.2], "iao_charge": -0.1, "iao_charge_in_the_clean_stack": -0.23}, {"atom": "P125", "bonds_angstrom": {"P142": 2.286, "Ga117": 2.464, "Ga133": 2.487, "In115": 2.557}, "bond_angles_degrees": [106.6, 107.2, 107.2, 110.9, 111.9, 112.9], "iao_charge": -0.1, "iao_charge_in_the_clean_stack": -0.23}, {"atom": "Ga134", "bonds_angstrom": {"P126": 2.392, "P138": 2.399, "P122": 2.456, "In148": 2.928}, "bond_angles_degrees": [98.4, 100.3, 106.1, 107.1, 108.3, 134.9], "iao_charge": 0.03, "iao_charge_in_the_clean_stack": 0.15}, {"atom": "In148", "bonds_angstrom": {"P158": 2.626, "P156": 2.741, "P140": 2.762, "Ga134": 2.928}, "bond_angles_degrees": [83.2, 93.7, 94.5, 98.3, 99.8, 166.2], "iao_charge": 0.17, "iao_charge_in_the_clean_stack": 0.3}, {"atom": "Ga149", "bonds_angstrom": {"P157": 2.367, "P154": 2.383, "P137": 2.438}, "bond_angles_degrees": [103.4, 108.7, 110.4], "iao_charge": 0.05, "iao_charge_in_the_clean_stack": 0.16}], "distances_across_the_defect_angstrom": {"P139–P142": 2.24, "P142–P124": 2.26, "P142–P125": 2.29, "P139–P124": 3.59, "P139–P125": 3.64, "P124–P125": 3.71}, "new_bonds_angstrom": {"P124–P142": 2.26, "P125–P142": 2.29, "Ga134–In148": 2.93, "P139–P142": 2.24}, "broken_bonds_angstrom": {"Ga134–P142": 3.97, "P142–In148": 3.46, "P142–Ga149": 4.05}, "largest_move_of_a_host_atom_angstrom": {"within 5 Å": 2.56, "beyond": 0.21}, "hirshfeld_spins": {"Ga149": 0.23, "Ga134": 0.15, "In148": 0.08, "P157": 0.06}, "hyperfine_couplings_MHz": [{"atom": "Ga149", "isotope": "Ga-69", "isotropic": 1101.7, "principal_values": [1044.8, 1049.0, 1211.2]}, {"atom": "Ga134", "isotope": "Ga-69", "isotropic": 1049.3, "principal_values": [1014.7, 1020.2, 1113.0]}, {"atom": "In148", "isotope": "In-115", "isotropic": -635.2, "principal_values": [-670.1, -659.2, -576.4]}, {"atom": "P157", "isotope": "P-31", "isotropic": 132.7, "principal_values": [114.1, 117.2, 166.9]}], "localised_orbitals": [{"eV": 0.37, "spin": "up", "filling": 1.0, "share_on_the_near_atoms": 0.46, "largest_shares": {"Ga149": 0.19, "Ga134": 0.13, "In148": 0.07, "P157": 0.05}}, {"eV": 1.09, "spin": "down", "filling": 0.0, "share_on_the_near_atoms": 0.49, "largest_shares": {"Ga149": 0.18, "Ga134": 0.14, "In148": 0.09, "P157": 0.05}}, {"eV": 1.54, "spin": "up", "filling": 0.0, "share_on_the_near_atoms": 0.52, "largest_shares": {"P142": 0.12, "P125": 0.1, "P124": 0.07, "Ga133": 0.06}}, {"eV": 1.56, "spin": "down", "filling": 0.0, "share_on_the_near_atoms": 0.5, "largest_shares": {"P142": 0.12, "P125": 0.1, "P124": 0.06, "Ga133": 0.06}}], "included_correction_for_periodic_images_eV": -0.01, "near_atoms_angstrom": {"P142": [0.11, -0.03, 0.05], "P125": [-1.25, 1.3, -1.23], "P139": [1.44, 1.34, 1.22], "P124": [1.48, -1.22, -1.29], "In148": [-0.68, -2.44, 2.4], "Ga117": [-2.7, -0.07, -2.68], "Ga133": [-2.73, 2.76, 0.13], "Ga151": [2.72, -0.07, 2.8], "In116": [0.02, -2.8, -2.73], "Ga134": [-2.59, -2.92, 0.24], "Ga136": [2.77, -2.8, 0.11], "In147": [-0.04, 2.77, 2.81], "In115": [0.1, 2.82, -2.79], "Ga119": [2.89, 0.06, -2.78], "Ga149": [-2.71, -0.1, 2.96], "Ga135": [2.87, 2.83, -0.02], "P122": [-3.94, -1.49, -1.23], "P137": [-4.03, 1.33, 1.5], "P156": [1.28, -1.48, 4.05], "P140": [1.35, -4.09, 1.5], "P126": [-1.5, -4.29, -1.39], "P157": [-1.54, 1.44, 4.32], "P158": [-1.57, -4.17, 4.17], "P138": [-4.15, -4.29, 1.44], "P154": [-4.18, -1.42, 4.28]}}, "change of HSE06's formation energy in a cell of twice the area, eV": 0.11, "higher_forms_without_the_electronic_search": {"r²SCAN": [{"eV_higher": 0.16, "net_spin_moment_mu_B": 1, "new_bonds_angstrom": {"In116–Ga136": 2.9, "P124–P125": 2.25, "P124–P139": 2.29, "P124–P142": 2.26}, "broken_bonds_angstrom": {"In116–P124": 3.5, "Ga119–P124": 4.04, "P124–Ga136": 3.99}}, {"eV_higher": 0.62, "net_spin_moment_mu_B": 3}]}}, {"charge": "−1", "formation_energy_eV": {"HSE06": 4.61, "HISS": 5.55, "r²SCAN": 4.22}, "in_HSE06": {"net_spin_moment_mu_B": 0, "atoms": [{"atom": "P139", "bonds_angstrom": {"P142": 2.241, "P125": 2.259, "P124": 2.289}, "bond_angles_degrees": [106.1, 106.6, 109.7], "iao_charge": 0.14, "iao_charge_in_the_clean_stack": -0.23}, {"atom": "P142", "bonds_angstrom": {"P139": 2.241, "Ga134": 2.417, "Ga149": 2.482, "In148": 2.611}, "bond_angles_degrees": [102.9, 107.1, 107.7, 109.3, 111.5, 117.4], "iao_charge": -0.1, "iao_charge_in_the_clean_stack": -0.23}, {"atom": "P124", "bonds_angstrom": {"P139": 2.289, "Ga119": 2.466, "Ga136": 2.501, "In116": 2.557}, "bond_angles_degrees": [106.7, 106.8, 107.3, 110.9, 111.6, 113.1], "iao_charge": -0.1, "iao_charge_in_the_clean_stack": -0.23}, {"atom": "P125", "bonds_angstrom": {"P139": 2.259, "Ga117": 2.408, "Ga133": 2.493, "In115": 2.587}, "bond_angles_degrees": [102.8, 107.7, 108.2, 108.5, 112.6, 116.1], "iao_charge": -0.1, "iao_charge_in_the_clean_stack": -0.23}, {"atom": "Ga135", "bonds_angstrom": {"P123": 2.392, "P143": 2.432, "P127": 2.489, "In147": 2.767}, "bond_angles_degrees": [99.3, 100.1, 102.6, 107.6, 115.5, 129.7], "iao_charge": -0.04, "iao_charge_in_the_clean_stack": 0.15}, {"atom": "In147", "bonds_angstrom": {"P155": 2.675, "Ga151": 2.765, "Ga135": 2.767, "P157": 2.851}, "bond_angles_degrees": [88.6, 90.9, 97.3, 100.4, 102.8, 166.2], "iao_charge": 0.15, "iao_charge_in_the_clean_stack": 0.3}, {"atom": "Ga151", "bonds_angstrom": {"P156": 2.372, "P159": 2.422, "P144": 2.493, "In147": 2.765}, "bond_angles_degrees": [98.2, 101.1, 103.3, 109.2, 113.1, 130.5], "iao_charge": -0.03, "iao_charge_in_the_clean_stack": 0.16}, {"atom": "P141", "bonds_angstrom": {"Ga133": 2.349, "Ga150": 2.413, "In132": 2.506}, "bond_angles_degrees": [101.6, 106.2, 106.5], "iao_charge": -0.26, "iao_charge_in_the_clean_stack": -0.23}], "distances_across_the_defect_angstrom": {"P139–P142": 2.24, "P139–P125": 2.26, "P139–P124": 2.29, "P142–P125": 3.6, "P142–P124": 3.63, "P124–P125": 3.72}, "new_bonds_angstrom": {"P124–P139": 2.29, "P125–P139": 2.26, "Ga135–In147": 2.77, "P139–P142": 2.24, "In147–Ga151": 2.76}, "broken_bonds_angstrom": {"Ga135–P139": 3.9, "P139–In147": 3.31, "P139–Ga151": 3.97, "P141–In147": 3.0}, "largest_move_of_a_host_atom_angstrom": {"within 5 Å": 2.53, "beyond": 0.22}, "localised_orbitals": [{"eV": 0.54, "spin": "both", "filling": 1.0, "share_on_the_near_atoms": 0.44, "largest_shares": {"Ga151": 0.14, "Ga135": 0.14, "In147": 0.1, "P141": 0.06}}, {"eV": 1.75, "spin": "both", "filling": 0.0, "share_on_the_near_atoms": 0.41, "largest_shares": {"P139": 0.1, "P124": 0.08, "P125": 0.05, "Ga136": 0.05}}], "included_correction_for_periodic_images_eV": 0.04, "near_atoms_angstrom": {"P139": [-0.11, 0.06, 0.05], "P124": [1.25, -1.27, -1.22], "P142": [-1.43, -1.32, 1.23], "P125": [-1.48, 1.25, -1.29], "In147": [0.89, 2.23, 2.34], "Ga119": [2.71, 0.09, -2.67], "Ga135": [2.51, 2.94, 0.22], "Ga136": [2.73, -2.75, 0.15], "Ga149": [-2.72, 0.09, 2.82], "In115": [-0.02, 2.82, -2.72], "In116": [-0.1, -2.8, -2.76], "Ga151": [2.57, 0.14, 2.99], "In148": [0.05, -2.78, 2.82], "Ga133": [-2.78, 2.84, 0.13], "Ga117": [-2.89, -0.03, -2.76], "Ga134": [-2.87, -2.81, -0.01], "P127": [3.94, 1.52, -1.24], "P144": [4.0, -1.3, 1.53], "P157": [-1.27, 1.5, 4.05], "P141": [-1.34, 4.06, 1.53], "P122": [-4.23, -1.4, -1.36], "P123": [1.5, 4.35, -1.43], "P156": [1.55, -1.49, 4.37], "In132": [-0.08, 5.64, 0.05], "P155": [1.57, 4.11, 4.12], "P143": [4.15, 4.29, 1.41], "P159": [4.19, 1.38, 4.29], "Ga150": [-2.74, 5.58, 2.78]}}, "change of HSE06's formation energy in a cell of twice the area, eV": 0.08, "higher_forms_without_the_electronic_search": {"HSE06": [{"eV_higher": 0.02, "net_spin_moment_mu_B": 2}], "r²SCAN": [{"eV_higher": 0.15, "net_spin_moment_mu_B": 0, "new_bonds_angstrom": {"P124–P139": 2.3, "P125–P139": 2.27, "Ga135–In147": 2.77, "P139–P142": 2.25, "In147–Ga151": 2.77}, "broken_bonds_angstrom": {"Ga135–P139": 3.9, "P139–In147": 3.28, "P139–Ga151": 3.97, "P141–In147": 2.99}}, {"eV_higher": 0.22, "net_spin_moment_mu_B": 0}, {"eV_higher": 0.33, "net_spin_moment_mu_B": 0, "new_bonds_angstrom": {"In116–Ga119": 2.8, "In116–Ga136": 2.77, "P124–P125": 2.25, "P124–P139": 2.29, "P124–P142": 2.26}, "broken_bonds_angstrom": {"In116–P124": 3.37, "In116–P126": 2.93, "Ga119–P124": 3.94, "P124–Ga136": 3.95}}, {"eV_higher": 0.74, "net_spin_moment_mu_B": 0, "new_bonds_angstrom": {"P139–P142": 2.35}, "broken_bonds_angstrom": {"Ga134–P142": 3.97}}, {"eV_higher": 0.85, "net_spin_moment_mu_B": 0, "new_bonds_angstrom": {"P125–In147": 2.72, "P139–P155": 2.34, "P142–In147": 2.73}, "broken_bonds_angstrom": {"In147–P155": 4.05}}]}}, {"charge": "−2", "formation_energy_eV": {"HSE06": 5.01, "HISS": 5.87, "r²SCAN": 4.45}, "in_HSE06": {"net_spin_moment_mu_B": 1, "atoms": [{"atom": "P139", "bonds_angstrom": {"Ga151": 2.354, "Ga135": 2.359, "In147": 2.522}, "bond_angles_degrees": [100.0, 101.4, 106.9], "iao_charge": -0.27, "iao_charge_in_the_clean_stack": -0.23}, {"atom": "P142", "bonds_angstrom": {"Ga134": 2.347, "Ga149": 2.353, "In148": 2.493}, "bond_angles_degrees": [101.7, 102.0, 104.9], "iao_charge": -0.28, "iao_charge_in_the_clean_stack": -0.23}, {"atom": "P124", "bonds_angstrom": {"Ga119": 2.375, "Ga136": 2.385, "In116": 2.531}, "bond_angles_degrees": [109.0, 109.3, 116.0], "iao_charge": -0.08, "iao_charge_in_the_clean_stack": -0.23}, {"atom": "P125", "bonds_angstrom": {"Ga117": 2.333, "Ga133": 2.351, "In115": 2.487}, "bond_angles_degrees": [102.5, 103.9, 107.0], "iao_charge": -0.28, "iao_charge_in_the_clean_stack": -0.23}], "distances_across_the_defect_angstrom": {"P142–P125": 3.49, "P139–P124": 3.55, "P139–P142": 3.66, "P139–P125": 3.72, "P142–P124": 3.88, "P124–P125": 3.97}, "largest_move_of_a_host_atom_angstrom": {"within 5 Å": 0.38, "beyond": 0.11}, "hirshfeld_spins": {"P124": 0.56}, "hyperfine_couplings_MHz": [{"atom": "P124", "isotope": "P-31", "isotropic": 421.6, "principal_values": [204.2, 205.9, 854.6]}, {"atom": "P139", "isotope": "P-31", "isotropic": 211.8, "principal_values": [186.4, 187.9, 261.2]}, {"atom": "P128", "isotope": "P-31", "isotropic": 43.2, "principal_values": [22.1, 23.2, 84.4]}, {"atom": "P112", "isotope": "P-31", "isotropic": 34.5, "principal_values": [20.7, 21.3, 61.5]}], "localised_orbitals": [{"eV": -0.1, "spin": "up", "filling": 1.0, "share_on_the_near_atoms": 0.52, "largest_shares": {"P139": 0.24, "P142": 0.09}}, {"eV": -0.04, "spin": "down", "filling": 1.0, "share_on_the_near_atoms": 0.52, "largest_shares": {"P139": 0.18, "P142": 0.16, "Ga135": 0.03}}, {"eV": 0.2, "spin": "up", "filling": 1.0, "share_on_the_near_atoms": 0.62, "largest_shares": {"P125": 0.26, "P142": 0.18, "P109": 0.04}}, {"eV": 0.23, "spin": "down", "filling": 1.0, "share_on_the_near_atoms": 0.63, "largest_shares": {"P125": 0.27, "P142": 0.16}}, {"eV": 0.98, "spin": "down", "filling": 0.0, "share_on_the_near_atoms": 0.72, "largest_shares": {"P124": 0.48}}], "included_correction_for_periodic_images_eV": 0.15, "near_atoms_angstrom": {"P139": [1.42, 1.15, 1.19], "P142": [-1.36, -1.23, 1.23], "P125": [-1.41, 1.25, -1.22], "P124": [1.57, -1.37, -1.31], "In147": [0.06, 2.67, 2.68], "In116": [-0.03, -2.74, -2.71], "In115": [-0.09, 2.76, -2.69], "Ga149": [-2.75, -0.08, 2.73], "In148": [-0.08, -2.74, 2.75], "Ga117": [-2.8, 0.1, -2.7], "Ga134": [-2.77, -2.75, 0.13], "Ga135": [2.77, 2.75, 0.1], "Ga133": [-2.77, 2.75, -0.04], "Ga151": [2.78, 0.05, 2.76], "Ga119": [2.83, 0.05, -2.75], "Ga136": [2.84, -2.81, 0.1], "P122": [-4.1, -1.43, -1.39]}}, "change of HSE06's formation energy in a cell of twice the area, eV": 0.03, "higher_forms_without_the_electronic_search": {"r²SCAN": [{"eV_higher": 1.0, "net_spin_moment_mu_B": 1, "new_bonds_angstrom": {"P125–P139": 2.22, "Ga135–In147": 2.76, "P139–P142": 2.22, "In147–Ga151": 2.76}, "broken_bonds_angstrom": {"Ga135–P139": 3.9, "P139–Ga151": 3.96, "P141–In147": 3.02, "In147–P157": 2.91}}, {"eV_higher": 1.35, "net_spin_moment_mu_B": 1, "new_bonds_angstrom": {"In116–Ga119": 2.79, "In116–Ga136": 2.77, "P124–P125": 2.22, "P124–P142": 2.23}, "broken_bonds_angstrom": {"In116–P126": 2.93, "Ga119–P124": 3.88, "P124–Ga136": 3.93}}]}}, {"charge": "−3", "formation_energy_eV": {"HSE06": 5.67, "HISS": 6.79, "r²SCAN": 4.94}, "in_HSE06": {"net_spin_moment_mu_B": 0, "atoms": [{"atom": "P139", "bonds_angstrom": {"Ga151": 2.344, "Ga135": 2.355, "In147": 2.491}, "bond_angles_degrees": [101.0, 103.0, 105.5], "iao_charge": -0.26, "iao_charge_in_the_clean_stack": -0.23}, {"atom": "P142", "bonds_angstrom": {"Ga149": 2.344, "Ga134": 2.355, "In148": 2.491}, "bond_angles_degrees": [101.0, 103.0, 105.5], "iao_charge": -0.26, "iao_charge_in_the_clean_stack": -0.23}, {"atom": "P124", "bonds_angstrom": {"Ga119": 2.335, "Ga136": 2.339, "In116": 2.487}, "bond_angles_degrees": [102.7, 103.1, 107.5], "iao_charge": -0.27, "iao_charge_in_the_clean_stack": -0.23}, {"atom": "P125", "bonds_angstrom": {"Ga117": 2.335, "Ga133": 2.339, "In115": 2.488}, "bond_angles_degrees": [102.8, 103.2, 107.5], "iao_charge": -0.27, "iao_charge_in_the_clean_stack": -0.23}], "distances_across_the_defect_angstrom": {"P139–P124": 3.44, "P142–P125": 3.45, "P139–P142": 3.64, "P142–P124": 3.69, "P139–P125": 3.69, "P124–P125": 3.78}, "largest_move_of_a_host_atom_angstrom": {"within 5 Å": 0.34, "beyond": 0.09}, "localised_orbitals": [{"eV": 0.18, "spin": "both", "filling": 1.0, "share_on_the_near_atoms": 0.54, "largest_shares": {"P142": 0.17, "P139": 0.17, "Ga134": 0.03, "Ga135": 0.03}}, {"eV": 0.46, "spin": "both", "filling": 1.0, "share_on_the_near_atoms": 0.66, "largest_shares": {"P139": 0.13, "P142": 0.13, "P125": 0.12, "P124": 0.12}}, {"eV": 0.52, "spin": "both", "filling": 1.0, "share_on_the_near_atoms": 0.62, "largest_shares": {"P124": 0.19, "P125": 0.18, "P139": 0.05, "P142": 0.05}}], "included_correction_for_periodic_images_eV": 0.32, "near_atoms_angstrom": {"P139": [1.36, 1.2, 1.23], "P142": [-1.36, -1.2, 1.23], "P124": [1.42, -1.25, -1.19], "P125": [-1.42, 1.25, -1.19], "In115": [-0.08, 2.73, -2.68], "In116": [0.08, -2.73, -2.68], "In147": [0.07, 2.73, 2.71], "In148": [-0.07, -2.73, 2.71], "Ga119": [2.78, -0.08, -2.69], "Ga117": [-2.78, 0.08, -2.69], "Ga149": [-2.76, -0.07, 2.73], "Ga151": [2.77, 0.07, 2.73], "Ga135": [2.75, 2.74, 0.11], "Ga134": [-2.75, -2.74, 0.11], "Ga133": [-2.78, 2.77, -0.04], "Ga136": [2.78, -2.77, -0.04], "P122": [-4.11, -1.43, -1.39]}}, "change of HSE06's formation energy in a cell of twice the area, eV": -0.01}], "agreement_of_the_functionals": {"formation_energies_of_one_sign": "7 of 7"}, "run_times": ["r²SCAN relaxation in our DFT code (192 atoms): 93 s on 16 vCPUs (AMD EPYC).", "search of the defect's forms with the learned potential PET-MAD, 2 runs (191 atoms): 179 to 188 s each on 16 vCPUs (AMD EPYC, Intel Xeon).", "r²SCAN single point with a search for lower states in our DFT code (192 atoms): 129 s on 32 vCPUs (AMD EPYC).", "r²SCAN rough single points on the proposed forms in our DFT code, 8 runs (191 atoms): 213 to 379 s each on 16 vCPUs (AMD EPYC 9755, Intel Xeon 6975P-C, Intel Xeon Platinum 8375C).", "r²SCAN relaxation in our DFT code, 66 runs (191 to 192 atoms): 11 to 42 s each on one H100.", "relaxations with a learned potential, and not DFT, 12 runs (191 atoms): 4 to 9 s each on one shared H100.", "r²SCAN single point with a search for lower states in our DFT code, 7 runs (191 atoms): 14 to 32 s each on one H100.", "HSE06 relaxation in our DFT code (192 atoms): 200 s on 32 vCPUs (AMD EPYC).", "HSE06 single point with a search for lower states in our DFT code (192 atoms): 57 s on one H200.", "HSE06 relaxation in our DFT code, 17 runs (191 to 384 atoms): 16 to 144 s each on one H100.", "HSE06 single point with a search for lower states in our DFT code, 17 runs (191 atoms): 47 to 150 s each on one H100.", "HISS single point with a search for lower states in our DFT code, 7 runs (191 atoms): 62 to 66 s each on one H100.", "HISS single point with a search for lower states in our DFT code (192 atoms): 77 s on one H200.", "TASK single point with a search for lower states in our DFT code, 7 runs (191 atoms): 14 to 20 s each on one H100.", "TASK single point with a search for lower states in our DFT code (192 atoms): 100 s on 32 vCPUs (AMD EPYC)."]}